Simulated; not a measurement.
{"formula": "BaYCo4O7", "space_group": "Cmc2_1", "property": "lattice thermal conductivity", "of": {"temperature_K": 300}, "method": {"name": "harmonic phonons by finite displacements in r²SCAN+U", "program": "Our DFT code for the forces and phonopy 4.13 for the interpolation, with our own scripts for the force constants and sums", "known_error": "In our tests of r²SCAN, 11 of 136 crystals with a measured structure had an imaginary mode, and in 7 crystals whose lowest mode was at 20i to 73i cm⁻¹, VASP's lay within 9 cm⁻¹ of it."}, "notes": ["The remaining notes are on the crystal's structure and ground state.", "In our tests on oxides, the gap in r²SCAN with a U missed measured ones by 0.5 eV on average, and was about as often too wide as too narrow.", "r²SCAN+U can choose the wrong magnetic order, or give one to a crystal that really has none.", "With a U, an order of the d orbitals can distort a crystal far more than it really does."], "caution": "Some of these results are doubtful; see the notes after them.", "structure": {"cell": {"a": 6.335, "b": 10.946, "c": 10.29}, "sites": [["Ba", "4a", 0, 0.1832, 0], ["Y", "4a", 0, 0.1534, 0.3687], ["Co", "4a", 0, 0.3411, 0.6764], ["Co", "4a", 0, 0.4985, 0.4387], ["Co", "8b", 0.2457, 0.098, 0.6917], ["O", "4a", 0, 0.0327, 0.7811], ["O", "4a", 0, 0.3354, 0.4851], ["O", "4a", 0, 0.4923, 0.2555], ["O", "8b", 0.2299, 0.4118, 0.0014], ["O", "8b", 0.2351, 0.2286, 0.2298]], "relaxed_in": "r²SCAN+U (U = 2.3 eV on Co)", "starting_structure": "a measured one from the Crystallography Open Database"}, "values": {"conductivity_W_per_m_K": null}, "ground_state": {"method": "r²SCAN+U", "program": "our DFT code", "energy_above_hull_meV_per_atom": 7, "magnetic_order": "antiferromagnetic"}, "notes_on_the_results": {"notes": ["No conductivity was calculated, since the Boltzmann equation needs every phonon to be real.", "There are imaginary modes at 4 of the 6 wavevectors that were calculated. The lowest calculated mode is 52i cm⁻¹ at Γ. It has 73% of its kinetic energy on O, 13% on Co and 13% on Ba. O moves furthest. So the crystal would distort at 0 K, unless zero-point motion prevents it. Heat can make such a structure stable, which harmonic phonons can't show.", "Its d or f orbitals are ordered, and how its modes split depends on which of their states the search found.", "The remaining notes are on the crystal's structure and ground state.", "The crystal's relaxation began in space group P6_3mc with 26 atoms in the primitive cell, and didn't keep that symmetry."]}, "run_times": {"this_property": ["Our DFT code, r²SCAN+U single point, 194 runs (spin-polarised): from 64 s (52 atoms, 32 k-points) to 6.1 min (104 atoms, 16 k-points) on 16 vCPUs (AMD EPYC), summing to 8.9 h.", "Our DFT code, PBEsol+U single point, 2 runs (52 atoms, 16 k-points, spin-polarised): 72 to 94 s each on 4 vCPUs (AMD EPYC).", "Our DFT code, PBEsol+U single point, 2 runs (52 atoms, spin-polarised): 50 s (54 k-points) and 68 s (64 k-points) on 16 vCPUs (AMD EPYC).", "Our DFT code, PBEsol+U search for the lowest filling of the orbitals (52 atoms, 4 k-points, spin-polarised, light settings): 2.5 min on 16 vCPUs (AMD EPYC).", "Our DFT code, PBEsol+U relaxation (52 atoms, 24 k-points, spin-polarised, 7 steps): 80 s on 16 vCPUs (AMD EPYC).", "Our DFT code, PBEsol+U single point with band energies, 3 runs (52 atoms, 54 k-points, spin-polarised): from 58 s (bands at 7 k-points) to 2.6 min (bands at 69 k-points) on 16 vCPUs (AMD EPYC), summing to 5.0 min.", "Our DFT code, PBEsol+U DFPT permittivity and Born charges with their ground state (52 atoms, 54 k-points, 96-point k-mesh for the field's response in a reduced basis, spin-polarised): 25 min on 32 vCPUs (AMD EPYC).", "phonopy, phonon spectrum and thermal properties from given force constants (26 atoms): 6 s on 4 vCPUs (AMD EPYC).", "phonopy, phonon density of states from given force constants (26 atoms): 3 s on 4 vCPUs (AMD EPYC).", "Together these used 159 vCPU-hours."]}}